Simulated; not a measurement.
{"formula": "Fr3RhCl6", "space_group": "C2/m", "property": "spin–orbit splittings at the band edges", "method": {"name": "r²SCAN with spin–orbit coupling", "program": "dft", "known_error": "In our tests on 11 semiconductors with no atom heavier than tellurium, r²SCAN's split-off energies were typically 5% under the measured ones (in Carrier and Wei, arXiv:cond-mat/0403409), while its gaps are usually too narrow, and its spin splittings have had only one test against measurement (Sakano et al., arXiv:1205.3005)."}, "notes": ["The bands, and so the gap, were made self-consistent with spin–orbit coupling, with no atom moved.", "The crystal has an inversion, which with time reversal keeps every level twofold, so no band's spins are split.", "Coordinates of k are in the reciprocal axes of the conventional cell.", "The remaining notes are on the crystal's structure and ground state.", "Nearly all the compounds of Fr from which the hull is built are copies of like elements' compounds, so a missing competing phase is likelier than usual.", "In our tests on compounds of Rh, Ir, Pd, Pt or Au with oxygen or a halogen, the gap in r²SCAN+rVV10 was typically 30 to 50% narrower than HSE06's, which may itself be too wide."], "caution": "Some of these results are doubtful; see the notes after them.", "values": {"r²SCAN_gap_without_the_coupling_eV": 2.23, "r²SCAN_gap_with_the_coupling_eV": 2.16, "valence_top_at": "zone-boundary point k = (0.5, 0.5, −0.5)", "conduction_bottom_at": "zone-boundary point k = (1, 0, 0)", "valence_spin_splitting_meV": 0, "valence_spin_splitting_coefficient_α_eV_Å": 0, "conduction_spin_splitting_meV": 0, "conduction_spin_splitting_coefficient_α_eV_Å": 0}, "structure": {"cell": {"a": 13.254, "b": 7.564, "c": 8.145, "beta": 123.23}, "sites": [["Fr", "2a", 0, 0, 0], ["Fr", "4i", 0.2393, 0, 0.7405], ["Rh", "2d", 0, 0.5, 0.5], ["Cl", "4i", 0.2958, 0, 0.24], ["Cl", "8j", 0.0382, 0.2814, 0.3363]], "relaxed_in": "r²SCAN+rVV10", "starting_structure": "a guess, made by putting other elements into another crystal's structure, with its cell estimated from like compounds, by learned potentials and a fit to DFT's volumes"}, "ground_state": {"method": "r²SCAN+rVV10", "program": "dft", "energy_above_hull_meV_per_atom": 36, "magnetic_order": "none"}, "notes_on_the_results": {"notes": ["Without the coupling, the valence edge at the zone-boundary point k = (1, 0, 0) has three levels within 246 meV. With it, the second pair of levels there lies 177 meV lower than the first, and the third 353 meV lower. The closest fit to one threefold level has a split-off energy of 209 meV, with the reverse of the coupling's sign in p orbitals. That doesn't count as a value, since unrelated levels can fit an energy so far under their spread by chance.", "Without the coupling, the conduction edge isn't a threefold level that lies clear of the other bands, so it gets no split-off energy."]}, "run_times": {"this_property": ["r²SCAN single point, 2 runs (10 atoms): 19 s (3×3×3 k-mesh) and 36 s (120 k-points) on 4 vCPUs (Intel Xeon).", "r²SCAN single point with band energies (10 atoms, 3×3×3 k-mesh, bands at 66 k-points): 12 s on 16 vCPUs (Intel Xeon).", "r²SCAN single point with band energies (10 atoms, 3×3×3 k-mesh, bands at 44 k-points): 27 s on 4 vCPUs (Intel Xeon).", "r²SCAN+SOC single point with band energies (10 atoms, 3×3×3 k-mesh, with a search for the band edges over many further k-points): 5.1 min on 16 vCPUs (Intel Xeon).", "Together these used 90 vCPU-minutes."]}}